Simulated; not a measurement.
{"material": "I4/mmm TiGa₃(001) on I4/mmm ZrAl₃(001)", "family": "joints between two conductors", "design": {"substrate": "ZrAl3", "film": "TiGa3", "fit": 1}, "method": "One abrupt interface between two stoichiometric slabs in vacuum, at 0 K, with the film strained to the substrate. Indices are on the axes of each space group's standard setting. Each crystal was relaxed beforehand in r²SCAN+rVV10 in VASP. The learned potential PET-MAD ranked its faces and endings, and with D3 chose the arrangement, and but for magnetic metals and some other magnets set the film's thinning and inner displacements and each slab's far face, which DFT holds as they are. r²SCAN+rVV10 in our DFT code (PAW, 480 eV, dipole correction) relaxed up to 6 Å on each side of the interface, and the same atoms of each slab alone, for up to three pairs of endings. The values are those of the pair with the highest work of separation less the cost of its two cuts, which is the potential's less what the bare slabs gain in DFT.", "check_against_measurements": {"summary": "The works were compared with published values for 30 pairs. The 6 pairs of solid elements, whose values rest on estimated surface energies, were 0.27 J/m² off (root mean square), but the 24 of a metal on a carbide, nitride or boride, mostly measured as liquid drops and then raised by 28% (the median by which the solid metals' calculated surface energies exceed their liquids' measured surface tensions), were 1.3 J/m² too high on average, and their differences hardly beat predicting none (1.15 against 1.26 J/m²). The work functions of 41 faces, nearly all of elements, were 0.31 eV off, and 0.11 eV too low on average. Works between other compounds, and the distance, are unchecked. About a fifth of the library was added after this comparison: most of its magnets, ordered alloys and semimetals, every crystal of over 24 atoms, and those with Pr, Nd or a noble gas.", "properties": {"work of separation": {"bar": "missed, with an error in a change of 1.18 J/m², against a bar of 0.45 and 1.44 for predicting no change", "least_change_taken_as_resolved": "1.45 J/m²"}, "contact potential": {"bar": "missed, with an error in a change of 0.41 eV, against a bar of 0.30 and 0.82 for predicting no change", "least_change_taken_as_resolved": "0.45 eV"}}}, "warnings": ["Nothing tests whether the two crystals would react, or whether this interface could be grown. Other faces, endings or oxygen contents can give very different values."], "substrate": {"formula": "ZrAl3", "space_group": "I4/mmm", "lattice_lengths_A": [3.994, 3.994, 17.179], "face": "(001)", "cells_in_the_ending": 1, "outer_planes_before_relaxing": "Al₂, ZrAl at 2.2 Å", "bare_work_function_eV": 4.26}, "film": {"formula": "TiGa3", "space_group": "I4/mmm", "lattice_lengths_A": [3.751, 3.751, 8.709], "face": "(001)", "cells_in_the_ending": 1, "outer_planes_before_relaxing": "TiGa, Ga₂ at 2.2 Å", "note": "The lattice lengths are the unstrained crystal's, and the bare levels the strained film's.", "bare_work_function_eV": 4.49}, "fit": "5 cells of TiGa₃(001) on 4 of ZrAl₃(001), with [2-10] along [010], in 63.8 Å² and 124 atoms; the film is strained by −4.8% and −4.8% in the plane and +2.5% along its normal", "values": {"work_of_separation_J_per_m2": 2.76, "shortest_distance_across_A": 2.59, "contact_potential_eV": 0.23}, "standard_errors": {}, "definitions": {"work_of_separation_J_per_m2": "The energy to part the interface into two relaxed slabs, with the film still strained.", "shortest_distance_across_A": "The shortest distance between an atom of the substrate and one of the film.", "contact_potential_eV": "The film's work function less the substrate's, on the bare faces that join."}, "search": ["the learned potential PET-MAD, with D3's dispersion, relaxed 32 placings of 4 pairs of endings, and has a work of separation of 3.17 J/m² for this one", "ZrAl₃ ends, before relaxing and in one cell of its face, in Al₂, ZrAl at 2.2 Å", "TiGa₃ ends, before relaxing and in one cell of its face, in TiGa, Ga₂ at 2.2 Å"], "other_endings": ["in the same DFT with ZrAl₃ ending in ZrAl, Al₂ at 2.2 Å, which ranks 0.11 J/m² behind: contact potential +0.26 eV and work of separation 2.67 J/m² (its joined cell's furthest atom, of Ga, moved 0.57 Å)", "in the same DFT with ZrAl₃ ending in ZrAl, Al₂ at 2.2 Å and TiGa₃ ending in Ga₂, TiGa at 2.2 Å, which ranks 0.13 J/m² behind: contact potential +0.33 eV and work of separation 2.72 J/m² (its joined cell's furthest atom, of Ga, moved 0.35 Å)"], "bonding": "shortest distance across 2.59 Å (Ga–Al, the film's atom first); contacts within 1.17 times their covalent radii and 0.7 Å of both atoms' shortest: Ga–Al 18.8 per nm² at 2.59–2.76 Å, Ti–Al 25.1 per nm² at 2.72–3.25 Å", "structure": {"cell_A": [[7.988, 0.0, 0.0], [0.0, 7.988, 0.0], [0.0, 0.0, 43.2]], "symbols": "Al Zr Al Al Zr Al Al Al Al Zr Al Al Zr Al Al Al Al Zr Al Al Zr Al Al Al Al Zr Al Al Zr Al Al Al Al Zr Al Al Zr Al Al Al Al Zr Al Al Zr Al Al Al Al Zr Al Al Zr Al Al Al Al Zr Al Al Zr Al Al Al Ga Ga Ti Ga Ga Ga Ti Ga Ga Ga Ti Ga Ga Ga Ti Ga Ga Ga Ti Ga Ga Ga Ti Ga Ga Ga Ti Ga Ga Ga Ti Ga Ga Ga Ti Ga Ga Ga Ti Ga Ga Ga Ti Ga Ga Ga Ti Ga Ga Ga Ti Ga Ga Ga Ti Ga Ga Ga Ti Ga", "substrate_atoms": 64, "positions_from_the_learned_potential_A": [[1.99, 2.0, 7.44], [3.99, 3.99, 7.61], [2.0, 3.99, 9.57], [3.99, 2.0, 9.57], [4.0, 3.99, 11.58], [2.0, 2.0, 11.75], [2.0, 3.99, 13.84], [3.99, 2.0, 13.84], [0.0, 0.0, 15.98], [2.0, 2.0, 16.1], [4.01, 1.98, 18.11], [2.01, 4.01, 18.11], [2.0, 2.0, 20.11], [3.99, 3.99, 20.1], [3.98, 2.4, 22.34], [1.59, 3.98, 22.34], [1.99, 5.99, 7.44], [3.99, 7.99, 7.61], [2.0, 0.0, 9.57], [3.99, 5.99, 9.57], [4.0, 7.99, 11.58], [2.0, 5.99, 11.75], [2.0, 7.99, 13.84], [3.99, 5.99, 13.84], [0.0, 3.99, 15.98], [2.0, 5.99, 16.1], [4.01, 6.01, 18.15], [1.98, 7.97, 18.11], [2.0, 5.99, 20.2], [3.99, 0.01, 20.1], [4.0, 5.36, 22.44], [2.39, 0.02, 22.34], [5.99, 2.0, 7.44], [7.99, 3.99, 7.61], [5.99, 3.99, 9.57], [0.0, 2.0, 9.57], [0.0, 3.99, 11.58], [5.99, 2.0, 11.75], [5.99, 3.99, 13.84], [7.99, 2.0, 13.84], [3.99, 0.0, 15.98], [5.99, 2.0, 16.1], [7.97, 2.01, 18.11], [5.97, 4.01, 18.15], [5.99, 2.0, 20.2], [0.01, 3.99, 20.1], [0.01, 1.6, 22.34], [6.63, 4.0, 22.44], [5.99, 5.99, 7.44], [7.99, 7.99, 7.61], [5.99, 0.0, 9.57], [0.0, 5.99, 9.57], [0.0, 7.99, 11.58], [5.99, 5.99, 11.75], [5.99, 7.99, 13.84], [7.99, 5.99, 13.84], [3.99, 3.99, 15.98], [5.99, 5.99, 16.1], [7.97, 5.98, 18.15], [6.0, 7.97, 18.15], [5.99, 5.99, 20.36], [0.01, 0.01, 20.1], [7.98, 6.62, 22.44], [5.37, 7.98, 22.44], [7.59, 6.79, 35.76], [5.19, 7.6, 35.75], [5.99, 5.99, 33.43], [6.79, 0.4, 33.59], [5.19, 7.59, 31.27], [7.59, 6.79, 31.27], [6.79, 0.4, 29.05], [5.99, 5.99, 29.04], [7.58, 6.81, 26.82], [5.17, 7.58, 26.82], [7.69, 2.87, 24.72], [6.75, 0.49, 24.6], [1.2, 3.6, 35.76], [6.79, 4.4, 35.75], [7.59, 2.8, 33.43], [0.4, 5.2, 33.59], [6.79, 4.4, 31.27], [1.2, 3.6, 31.27], [0.4, 5.2, 29.05], [7.59, 2.8, 29.06], [1.23, 3.6, 26.85], [6.81, 4.41, 26.81], [1.13, 7.69, 24.72], [0.49, 5.23, 24.59], [4.39, 5.2, 35.76], [2.0, 6.0, 35.75], [2.8, 4.4, 33.43], [3.6, 6.79, 33.59], [2.0, 6.0, 31.27], [4.39, 5.2, 31.27], [3.6, 6.79, 29.05], [2.8, 4.39, 29.07], [4.41, 5.17, 26.82], [2.0, 6.0, 26.86], [4.3, 1.13, 24.72], [3.5, 6.75, 24.58], [5.99, 2.0, 35.76], [3.59, 2.8, 35.75], [4.39, 1.2, 33.43], [5.19, 3.6, 33.59], [3.59, 2.8, 31.27], [5.99, 2.0, 31.27], [5.2, 3.6, 29.05], [4.39, 1.2, 29.07], [5.99, 2.0, 26.86], [3.6, 2.77, 26.85], [5.99, 5.99, 24.45], [5.23, 3.5, 24.58], [2.8, 0.4, 35.76], [0.4, 1.2, 35.75], [1.2, 7.59, 33.43], [2.0, 2.0, 33.59], [0.4, 1.2, 31.27], [2.8, 0.4, 31.27], [2.0, 2.0, 29.07], [1.2, 7.59, 29.07], [2.77, 0.4, 26.85], [0.4, 1.23, 26.85], [2.86, 4.3, 24.72], [2.0, 2.0, 24.04]], "relaxed_positions_A": [[1.99, 2.0, 7.44], [3.99, 3.99, 7.61], [2.0, 3.99, 9.57], [3.99, 2.0, 9.57], [4.0, 3.99, 11.58], [2.0, 2.0, 11.75], [2.0, 3.99, 13.84], [3.99, 2.0, 13.84], [0.0, 0.0, 15.98], [2.0, 2.0, 16.1], [4.01, 1.98, 18.11], [2.01, 4.01, 18.11], [2.0, 2.0, 20.12], [3.99, 3.97, 20.12], [3.94, 2.39, 22.37], [1.6, 3.94, 22.37], [1.99, 5.99, 7.44], [3.99, 7.99, 7.61], [2.0, 0.0, 9.57], [3.99, 5.99, 9.57], [4.0, 7.99, 11.58], [2.0, 5.99, 11.75], [2.0, 7.99, 13.84], [3.99, 5.99, 13.84], [0.0, 3.99, 15.98], [2.0, 5.99, 16.1], [4.01, 6.01, 18.14], [1.98, 7.98, 18.11], [2.0, 5.99, 20.2], [3.97, 0.01, 20.13], [4.01, 5.37, 22.42], [2.39, 0.06, 22.37], [5.99, 2.0, 7.44], [7.99, 3.99, 7.61], [5.99, 3.99, 9.57], [0.0, 2.0, 9.57], [0.0, 3.99, 11.58], [5.99, 2.0, 11.75], [5.99, 3.99, 13.84], [7.99, 2.0, 13.84], [3.99, 0.0, 15.98], [5.99, 2.0, 16.1], [7.98, 2.01, 18.11], [5.98, 4.01, 18.14], [5.99, 2.0, 20.2], [0.02, 3.99, 20.12], [0.06, 1.61, 22.37], [6.61, 4.01, 22.42], [5.99, 5.99, 7.44], [7.99, 7.99, 7.61], [5.99, 0.0, 9.57], [0.0, 5.99, 9.57], [0.0, 7.99, 11.58], [5.99, 5.99, 11.75], [5.99, 7.99, 13.84], [7.99, 5.99, 13.84], [3.99, 3.99, 15.98], [5.99, 5.99, 16.1], [7.97, 5.98, 18.14], [6.01, 7.97, 18.14], [5.99, 5.99, 20.31], [0.01, 0.02, 20.12], [7.97, 6.61, 22.42], [5.37, 7.97, 22.42], [7.59, 6.79, 35.86], [5.19, 7.59, 35.86], [5.99, 5.99, 33.53], [6.79, 0.4, 33.69], [5.19, 7.59, 31.38], [7.59, 6.79, 31.38], [6.79, 0.4, 29.13], [5.99, 5.99, 29.12], [7.58, 6.81, 26.87], [5.18, 7.58, 26.87], [7.66, 2.87, 24.76], [6.76, 0.49, 24.54], [1.2, 3.6, 35.86], [6.79, 4.4, 35.86], [7.59, 2.8, 33.53], [0.4, 5.19, 33.69], [6.79, 4.4, 31.38], [1.2, 3.6, 31.38], [0.39, 5.19, 29.13], [7.59, 2.8, 29.15], [1.22, 3.6, 26.91], [6.8, 4.4, 26.87], [1.13, 7.67, 24.76], [0.49, 5.22, 24.54], [4.39, 5.19, 35.86], [2.0, 6.0, 35.86], [2.8, 4.39, 33.53], [3.6, 6.79, 33.69], [2.0, 5.99, 31.38], [4.39, 5.19, 31.38], [3.6, 6.79, 29.13], [2.8, 4.4, 29.15], [4.4, 5.18, 26.87], [2.0, 5.99, 26.92], [4.32, 1.13, 24.76], [3.51, 6.76, 24.54], [5.99, 2.0, 35.86], [3.59, 2.8, 35.86], [4.39, 1.2, 33.53], [5.19, 3.6, 33.69], [3.6, 2.8, 31.38], [5.99, 2.0, 31.38], [5.19, 3.6, 29.13], [4.4, 1.2, 29.15], [5.99, 2.0, 26.92], [3.6, 2.78, 26.91], [5.99, 5.99, 24.48], [5.22, 3.51, 24.54], [2.8, 0.4, 35.86], [0.4, 1.2, 35.86], [1.2, 7.59, 33.53], [2.0, 2.0, 33.69], [0.4, 1.2, 31.38], [2.8, 0.4, 31.38], [2.0, 2.0, 29.14], [1.2, 7.59, 29.15], [2.77, 0.4, 26.91], [0.4, 1.22, 26.91], [2.87, 4.32, 24.76], [2.0, 2.0, 24.25]], "largest_force_eV_per_A": 0.055}, "run_times": ["structure search with the learned potential PET-MAD and D3 (124 atoms): 205 s on 16 vCPUs (AMD EPYC).", "r²SCAN+rVV10 relaxation of a slab in our DFT code, 7 runs (60 to 124 atoms): 29 to 247 s each on 16 vCPUs (AMD EPYC, Intel Xeon).", "r²SCAN+rVV10 single point of a slab in our DFT code, 7 runs (60 to 124 atoms): 21 to 247 s each on 16 vCPUs (AMD EPYC, Intel Xeon)."]}